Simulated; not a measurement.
{"formula": "Ti2MoZn", "space_group": "P4/mmm", "property": "optical response and colour of a metal", "method": {"name": "r²SCAN", "program": "dft", "known_error": "In our tests on 21 metals, its reflectance near 633 nm missed the measured one by 4 percentage points in the median, but by 19 to 28 in copper, TiN and AuAl₂, and in an earlier test by 38 in VN."}, "notes": ["The spectrum is that of independent particles, without local fields or spin–orbit coupling. The free electrons' damping isn't calculated, but taken as 0.1 eV. The transitions between bands are smeared by 0.1 eV, and their lifetimes, which would smooth peaks and dips, are left out.", "A reflectance is a flat surface's at normal incidence, and the colour is that of its mirror reflection in daylight. They and ε are means over polarisations. The film is free-standing and has that mean ε, and the sunlight is AM1.5G. The sphere is far smaller than the wavelength, and a value for a range is a mean over photon energy. The dip is the lowest clear local minimum from 390 to 750 nm, and its place is only rough.", "The lowest plasmon is taken as the first energy at which ε₁ rises through zero with an ε₂ under 2, or under 5 if that zero is sharp. The strongest peak of energy loss can lie far higher. Over 8 eV ε₁ often grazes zero, so the plasmon can be many eV wide, and another zero could have counted. Its energy hasn't been tested against measurement."], "structure": {"cell": {"a": 3.219, "c": 6.046}, "sites": [["Ti", "2g", 0, 0, 0.238], ["Mo", "1c", 0.5, 0.5, 0], ["Zn", "1d", 0.5, 0.5, 0.5]], "relaxed_in": "r²SCAN", "starting_structure": "a calculated one from the Open Quantum Materials Database"}, "values": {"unscreened_plasma_energy_of_free_electrons_eV": 4.56, "least_unscreened_plasma_energy_over_polarisations_eV": 4.03, "polarisation_of_plasmon_and_onset": "across c", "lowest_plasmon_eV": 13.19, "interband_onset_eV": null, "reflectance_percent": {"450 nm": 57, "550 nm": 52, "633 nm": 51, "650 nm": 52}, "permittivity_at_633_nm": {"ε1": 7.5, "ε2": 22}, "dip_in_reflectance": {"wavelength_nm": 570, "reflectance_percent": 51}, "interband_ε2": {"0.5 eV": 74, "0.75 eV": 31, "1 eV": 21, "1.25 eV": 20, "1.5 eV": 24, "2 eV": 22, "3 eV": 20, "5 eV": 10}, "colour_CIELAB": {"L*": 77, "a*": 1, "b*": -5, "C*": 5}, "sunlight_absorbed_by_an_opaque_piece_percent": 43, "daylight_through_a_10_nm_film_percent": 19, "width_of_hyperbolic_range_eV": 0.0, "absorption_of_a_small_sphere_in_water_um2_per_um3": {"400 to 700 nm": 10, "700 to 1350 nm": 5.5}, "mean_interband_ε2_from_800_to_2500_nm": 28}, "ground_state": {"method": "r²SCAN", "program": "dft", "energy_above_hull_meV_per_atom": 0, "magnetic_order": "none"}, "notes_on_the_results": {"notes": ["The free electrons' plasma energy is 4.56 eV (4.8 across c and 4.0 along c). The plasmon is given for light polarised across c, where the crystal conducts best. That polarisation's ε₁ first rises through zero at 1.20 eV, but with an ε₂ of 23 that is too damped to count as a plasmon. The lowest zero that is sharp, or has little loss, is the plasmon at 13.19 eV.", "Up to 8 eV, the mean ε₂ of the transitions between bands has a local peak of 27 at 2.6 eV. For light polarised across c, the ε₂ of the transitions between bands is already over 1 at 0.3 eV, the lowest energy that is looked at, so no onset is given. A clear window, in which it stays under 1 just above the plasmon, is looked for only where the plasmon lies under 5 eV.", "At 633 nm, depending on the polarisation, it reflects 50% across c and 54% along c, a contrast of 4 points.", "The absorption of a small sphere of it in water has no strong, clear peak between 0.5 and 5 eV, but rises to 51 μm² per μm³ by 5 eV. The sphere's plasmon needs ε₁ near −3.5 and a small ε₂.", "From 2.72 eV to 3.36 eV, ε₁ is negative for one polarisation and positive for another, and that is the widest of several such stretches. But to count as hyperbolic it has to be larger in size than ε₂ in both, and no such range is 0.05 eV wide. Within that stretch it comes nearest at 2.88 eV, where ε is −5.3 + 23i across c and 3.1 + 21i along c."]}, "run_times": {"this_property": ["r²SCAN single point with independent-particle optics (4 atoms, 968 k-points, 35 empty bands): 5.7 min on 4 vCPUs (AMD EPYC)."]}}